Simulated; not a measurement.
{"formula": "CaNi3(P2O7)2", "space_group": "P2_1/c", "property": "refractive index and optical absorption", "method": {"name": "r²SCAN+U by independent particles, moved to HSE06's gap, without excitons, local fields, phonons or spin–orbit coupling", "program": "dft", "known_error": "We have no test on magnets, and in our tests on 54 other crystals with direct gaps over 1.2 eV, it missed the refractive index measured below the gap by 3% on average."}, "notes": ["In a magnet one shift for all transitions is crude, and those within an ion's own shell, which colour many such crystals, are missing.", "The onsets share the error of HSE06's gap. In our tests on 44 magnetic insulators of 3d metals, HSE06 missed the measured gap, mostly an edge of absorption, by 0.7 eV on average, and was usually too wide.", "Coordinates of k are in the reciprocal axes of the conventional cell.", "The remaining notes are on the crystal's structure and ground state.", "In our tests on oxides of divalent Mn or Ni, the gap in r²SCAN with a U was mostly too narrow, by up to 1.8 eV.", "r²SCAN+U can choose the wrong magnetic order, or give one to a crystal that really has none."], "structure": {"cell": {"a": 7.323, "b": 7.58, "c": 9.396, "beta": 111.93}, "sites": [["Ca", "2a", 0, 0, 0], ["Ni", "2b", 0.5, 0, 0], ["Ni", "4e", 0.3154, 0.1272, 0.4751], ["P", "4e", 0.0968, 0.0663, 0.7029], ["P", "4e", 0.3802, 0.7049, 0.1915], ["O", "4e", 0.1093, 0.5262, 0.8054], ["O", "4e", 0.1212, 0.1934, 0.5873], ["O", "4e", 0.173, 0.623, 0.1749], ["O", "4e", 0.2269, 0.1196, 0.8693], ["O", "4e", 0.3307, 0.6212, 0.6065], ["O", "4e", 0.4713, 0.5765, 0.1125], ["O", "4e", 0.4903, 0.7133, 0.3643]], "relaxed_in": "r²SCAN+U (U = 2.4 eV on Ni)", "starting_structure": "a calculated one from the Materials Project"}, "values": {"refractive_index_at_long_wavelengths": 1.7, "electronic_permittivity": 2.91, "refractive_index_at_589_nm": 1.72, "refractive_index_at_589_nm_by_polarisation": {"along b": 1.71, "at 33° from a": 1.72, "at 11° from c": 1.73}, "birefringence_at_long_wavelengths": 0.014, "birefringence_at_589_nm": 0.015, "abbe_number": 66, "onset_of_direct_absorption_at_1_per_μm_eV": 5.72, "onset_above_band_gap_eV": 0.16, "onset_of_direct_absorption_at_10_per_μm_eV": 6.65, "direct_absorption_at_589_nm_per_μm": 0, "efficiency_of_an_ideal_solar_cell_0.5_μm_thick_by_direct_absorption_percent": 0.0}, "ground_state": {"method": "r²SCAN+U", "program": "dft", "energy_above_hull_meV_per_atom": 0, "magnetic_order": "antiferromagnetic"}, "notes_on_the_results": {"notes": ["Every transition is moved up by 1.28 eV, which makes the least direct gap 5.59 eV, as in HSE06. The band gap in HSE06 is 5.56 eV, and without phonons nothing is absorbed between the two.", "The transition across r²SCAN+U's least direct gap, at the zone-boundary point k = (0.5, 0.5, −0.5), is forbidden or nearly so: its Kane energy 2|p|²/m is under 0.01 eV. No transition at that point up to 3.0 eV higher has a mean Kane energy of 1 eV.", "Some polarisation reaches 1 per μm at 5.60 eV, and at 5.73 eV all of them do, a spread of 0.12 eV. The first polarisation lies at 43° from a and the last along b, 90° apart. In between, the strongest absorption falls back to 0.50 per μm, at 5.67 eV.", "Up to 13 eV, the mean ε₂, smoothed, has a peak of 0.78 at 6.8 eV."]}, "run_times": {"this_property": ["HSE06 single point with band energies (44 atoms, 18 k-points, bands at 7 k-points, spin-polarised): 2.1 min on 32 vCPUs (AMD EPYC).", "r²SCAN+U single point with independent-particle optics, 2 runs (44 atoms, 90 k-points, spin-polarised): 4.4 min (1 k-point for the optics, 109 empty bands) and 64 min (153 empty bands) on 16 vCPUs (AMD EPYC).", "Together these used 19 vCPU-hours."]}}